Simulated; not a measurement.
{"formula": "V2MoIn", "space_group": "P4/mmm", "property": "altermagnetism and spin splitting", "method": {"name": "r²SCAN", "program": "dft", "known_error": "Its classing of a given order agreed with a second analysis for all 137 antiferromagnets in our tests, so it is as sure as the calculated order and structure."}, "notes": ["The remaining notes are on the crystal's structure and ground state.", "r²SCAN can give a metal moments that are too large, or that the real one lacks, and can choose the wrong order."], "values": {"is_altermagnet": false, "largest_spin_moment_within_a_sphere_μB": 0.94}, "structure": {"cell": {"a": 3.226, "c": 6.145}, "sites": [["V", "2g", 0, 0, 0.2144], ["Mo", "1c", 0.5, 0.5, 0], ["In", "1d", 0.5, 0.5, 0.5]], "relaxed_in": "r²SCAN", "starting_structure": "a calculated one from the Alexandria database"}, "ground_state": {"method": "r²SCAN", "program": "dft", "energy_above_hull_meV_per_atom": 67, "magnetic_order": "antiferromagnetic"}, "notes_on_the_results": {"notes": ["In the calculated order, spins are parallel out to 3.23 Å, and opposed in all of the V–V pairs at 3.51 Å and in none at 4.17 Å. The real crystal's pattern can be another.", "It isn't an altermagnet, since a translation takes one spin's atoms to the other's, which makes the two spins' bands the same at every k-point. None of the orders that were searched is one."]}}